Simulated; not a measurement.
{"subject": "2H-MoS₂ with N on 2.08% of the S sites (7.7×10²⁰ cm⁻³)", "series": ["Dopants on 2.08% of the S sites of 2H-MoS₂ (7.7×10²⁰ cm⁻³)", "N on S in 2H-MoS₂"], "host": {"name": "2H-MoS₂", "space_group": "P6_3/mmc", "conventional_vectors_ang": {"a": [3.173, 0.0, 0.0], "b": [-1.587, 2.748, 0.0], "c": [0.0, 0.0, 12.436]}, "about": "Its lattice was relaxed beforehand in our DFT code, with r²SCAN+rVV10. It's the bulk layered crystal, and not a monolayer. Where the cell has several layers, only one holds a dopant.", "conduction_edge_at": "0.53 of the way from Γ to K", "valence_edge_at": "Γ"}, "cell": {"about": "One neutral dopant in a periodic cell with the undoped lattice, so the dopants form an ordered array, all of them substitutional, with no pairs, clusters or compensating defects. It doesn't show whether so much can be dissolved, or how much of it would be active in a real sample. In particular, one neutral dopant can't form a negative DX centre by taking another's electron.", "formula": "Mo24S47N", "nearest_dopants_apart_ang": 11.0, "vectors_ang": [[0.0, 10.992, 0.0], [-9.52, 5.496, 0.0], [0.0, 0.0, 12.436]]}, "structure": {"method": "r²SCAN+rVV10 in VASP 6.6.1 (our patched build), on a k-mesh of 3×3×3, through Γ, with our own optimiser. PBEsol first relaxed 6 starts with no symmetry in a cell of 72 atoms: the dopant on its site, with its neighbours moved out or in, with a bond broken in either of two ways, and shaken. r²SCAN+rVV10 then relaxed the lowest few there, each with the symmetry that it nearly had, and the best once more with no symmetry and a bond stretched. A form with less symmetry is taken only if it's lower by about 0.03 eV. In r²SCAN+rVV10, a dopant whose valence differs from the replaced atom's began with a moment, and unless one is given lost it, or was lower without it. A hybrid's own relaxation, which wasn't run, might trap a carrier that this leaves free.", "site": "S site, beside 3 Mo", "point_group": "3m", "keeps_the_site's_symmetry": true, "dopant's_move_ang": 0.57, "bonds_ang": ["Mo 2.008", "Mo 2.008", "Mo 2.008"], "the_replaced_atom's_bonds_ang": ["Mo 2.405", "Mo 2.405", "Mo 2.405"], "atoms_near_the_dopant_ang": ["N 0.000 0.000 0.000", "Mo 0.000 1.734 1.012", "Mo -1.502 -0.867 1.012", "Mo 1.502 -0.867 1.012", "S 0.000 0.000 2.707", "S -1.558 2.702 -0.572", "S 3.119 -0.002 -0.572", "S 1.558 2.702 -0.572", "S -1.561 -2.700 -0.572", "S -3.119 -0.002 -0.572", "S 1.561 -2.700 -0.572", "Mo 3.173 1.832 0.972", "Mo 0.000 -3.664 0.972", "Mo -3.173 1.832 0.972", "S -1.582 2.743 2.529", "S 3.167 -0.001 2.529", "S 1.583 2.743 2.529", "S -1.585 -2.742 2.529", "S -3.167 -0.001 2.529", "S 1.585 -2.742 2.529", "S 0.000 1.826 -3.657", "S -1.582 -0.913 -3.657", "S 1.582 -0.913 -3.657"]}, "lattice_strain": {"method": "r²SCAN+rVV10 in VASP 6.6.1 (our patched build): the doped cell's stress, less the undoped cell's and corrected for the plane waves' cutoff and the forces left on its atoms, over the host's stiffness. This is the strain that would free the cell, to first order, averaged over the dopant's orientations. It includes the free carriers' own effect. The bands below are at the undoped lattice, and the gap's further change is the undoped host's under this strain, in r²SCAN+rVV10.", "known_error": "Against measured lattices, for 17 dopants in Si, Ge, diamond, GaAs, GaSb and two oxides, the median error in the strain over the dopants' density was 0.25 Å³, or 9%, with every sign right, which passed our check. In those oxides, Nb's in SrTiO₃ was 1% too large, and Sn's in In₂O₃ 37% too small. It has no layered host.", "mean_linear_strain_percent": -0.232, "by_axis_percent": {"across c": -0.104, "along c": -0.489}, "linear_strain_over_the_dopants'_density_ang3": -3.03, "gap's_further_change_eV": -0.024}, "bands": {"method": "Each method is a self-consistent run in VASP 6.6.1 (our patched build) on the structure above, with a Gaussian smearing of 0.08 eV and no spin–orbit coupling. Our own script unfolds its orbitals by projecting them on the host's Bloch states. A doped cell's band edge is where most of the weight of the host's edge state has gone, so the dopant's own states may lie in the gap beyond it. Where the dopant splits degenerate states, an edge or valley is the mean of those that fold onto one k-point of the cell. Changes are from the same cell with no dopant, and an edge's own shift is against the mean potential at the cores of the host's atoms beyond the dopant's neighbours. A share on an atom is that of the weight within all the atoms' spheres. Carriers count as free where over half of their orbital (or 35%, if that gives a whole number of them) lies on the host's few states nearest the edge, or nearly all on its nearest dozen, and the edge itself holds some. Two filled orbitals that share one such state evenly count as one. The plane waves reach 430 eV, with the PAW files Mo_sv, N_GW and S_GW. The undoped host's Fermi surface for that many carriers comes from fine k-meshes of its primitive cell, in the same method, at 0 K, and gives the rigid bands' values. The unfolded band's shift and slope at 2 pairs of k-points then give the values with the dopant, and those with the same carriers in a uniform background in its place. Those points lie away from the array's Bragg planes, on HSE06's surface for the nearest of 0.5, 1, 2 or 3 carriers in the cell. An ordered array also slows an orbital just by mixing in the host's states that it folds nearby, as a random alloy wouldn't. So the slope is divided by that which the same mixture of up to 14 of the nearest would have in the rigid bands. The Fermi level and the edges keep the array's repulsion between those states, except among nearly level ones, whose mean is taken. The optical mass is ne²/ε₀ωp², with ωp unscreened, so a measured plasma edge lies lower by about √ε∞. It has no enhancement by phonons. None of these functionals has the carriers' dynamical screening, which narrows a real doped crystal's gap, and only the hybrid has part of their exchange.", "known_error": "The masses missed our check against measured plasma energies: for 10 pairs of host and dopant, HSE06's median error was 32%, and the meta-GGAs' 19 to 34%. In HSE06, Mo in In₂O₃ got no mass, and counts as a miss. P in Ge was within 1%, Sn in In₂O₃ about 10% too light, C in GaAs 45% too heavy, and Nb in SrTiO₃ 65% too light. Two labs' masses for Al in ZnO themselves differ by a factor of 1.8. The rise of the absorption edge, or of the Fermi level over the valence edge, missed our check: for 10 donors in oxides and GaN, HSE06's was always above the measured one, by a median of 0.24 eV, or 82%, and the meta-GGAs' by 0.23 to 0.29 eV. It had the right order in 39 of the 41 pairs of one lab's samples that differ by over 0.05 eV. The gap's narrowing by carriers missed our check: for Si in β-Ga₂O₃ and Zn in GaAs, HSE06 gave only about 12% of that inferred from measurements, and the meta-GGAs about 5%. Which of a dopant's carriers are bound, and its own levels, weren't checked against measurements, and one dopant in a cell can't be a mixture of charge states. Mo on 6.25% of In₂O₃'s In sites has no free electrons here in HSE06, though measured Mo-doped films have 2 to 5×10²⁰ cm⁻³. In our tests on F in ZnO and Al in Si, a cutoff of 620 eV with finer grids moved the meta-GGAs' change of gap, Fermi level and mass by at most 1%. For Al in 54 atoms of Si, a finer k-mesh moved HSE06's by 3%, 1% and under 1%. The array's shape matters. For 147 dopants in two shapes of cell, scaled to one concentration, r²SCAN's change of gap differed by a median of 0.012 eV (28% of it), and for one in ten by over 0.04 eV, or more than its own size. Between two shapes of cell, for 120 donors and acceptors in r²SCAN, the dopant's effect on the Fermi level differed by a median of 0.006 eV (2% of its depth), and for one in ten by over 0.04 eV (9%). Its effect on the mass differed by under 4% of the mass for nine in ten. ", "HSE06, a screened hybrid": {"k_mesh": "2×2×2, shifted off Γ", "spin": "It was run without spin.", "outcome": "The dopant mixes so strongly with the host's valence band that its holes are neither clearly free nor clearly bound, so they are given no number, Fermi level or mass.", "undoped_gap_eV": 1.489, "conduction_edge": {"shift_eV": 0.066, "weight_kept_percent": 95, "on_the_dopant_percent": 0.3, "split_between": [{"shift_eV": -0.036, "weight_percent": 10}, {"shift_eV": 0.059, "weight_percent": 75}, {"shift_eV": 0.224, "weight_percent": 10}]}, "valence_edge": {"note": "It isn't well defined, since the dopant spreads its weight over levels that lie well apart.", "split_between": [{"shift_eV": -0.615, "weight_percent": 19}, {"shift_eV": 0.264, "weight_percent": 77}]}, "next_valleys": [{"band": "conduction", "at": "K", "from_the_edge_when_undoped_eV": 0.001, "change_eV": -0.098}], "valence_band_at_the_level_that_one_hole_for_each_dopant_would_reach": {"slope_over_the_undoped_band's": 0.9, "at_each_pair_of_k_points": [0.89, 0.91], "with_only_the_seven_nearest_put_down_to_the_array": 0.8, "with_the_array's_own_slowing": 0.65, "weight_kept_percent": 50, "on_the_dopant_percent": 12.0, "mostly_in_its_shell": "p", "on_the_replaced_atom_when_undoped_percent": 0.7}}, "r²SCAN, a meta-GGA": {"k_mesh": "5×5×5, through Γ", "spin": "It was run without spin.", "outcome": "Each dopant gives 1 free hole to the host's valence band, or 7.7×10²⁰ cm⁻³.", "undoped_gap_eV": 1.03, "gap_change_eV": -0.103, "conduction_edge": {"shift_eV": 0.059, "weight_kept_percent": 94, "on_the_dopant_percent": 0.3, "split_between": [{"shift_eV": 0.043, "weight_percent": 84}, {"shift_eV": 0.202, "weight_percent": 9}]}, "valence_edge": {"shift_eV": 0.162, "weight_kept_percent": 80, "on_the_dopant_percent": 5.1, "split_between": [{"shift_eV": -0.606, "weight_percent": 16}, {"shift_eV": 0.162, "weight_percent": 80}]}, "next_valleys": [{"band": "conduction", "at": "K", "from_the_edge_when_undoped_eV": 0.065, "change_eV": -0.091}], "free_holes": {"with_the_dopant": {"fermi_level_below_the_valence_edge_eV": 0.307, "fermi_level_below_the_conduction_edge_eV": 1.234, "optical_mass_in_electron_masses": 0.977, "unscreened_plasma_energy_eV": 1.04}, "undoped_in_a_uniform_background": {"gap_change_eV": 0.009, "fermi_level_below_the_valence_edge_eV": 0.38, "optical_mass_in_electron_masses": 0.842, "unscreened_plasma_energy_eV": 1.12}, "undoped_with_rigid_bands": {"fermi_level_below_the_valence_edge_eV": 0.382, "optical_mass_in_electron_masses": 0.839, "optical_mass_by_axis": {"across c": 0.78, "along c": 0.989}, "unscreened_plasma_energy_eV": 1.12, "states_at_the_fermi_level_per_eV_cm3": 3.4e+21}, "rigid_bands'_change_with_spin_orbit_coupling": {"fermi_level's_depth_eV": 0.0, "optical_mass_percent": 0}}, "band_at_the_fermi_surface": {"slope_over_the_undoped_band's": 0.86, "at_each_pair_of_k_points": [0.85, 0.87], "with_only_the_seven_nearest_put_down_to_the_array": 0.78, "with_the_array's_own_slowing": 0.67, "weight_kept_percent": 55, "on_the_dopant_percent": 11.0, "mostly_in_its_shell": "p", "on_the_replaced_atom_when_undoped_percent": 0.7}, "notes": ["The mass with the dopant is rough, and may change much with the cell, since the band keeps only 55% of its weight at the sampled k-points."]}, "TASK, a meta-GGA made for band gaps": {"k_mesh": "5×5×5, through Γ", "spin": "It was run without spin.", "outcome": "Each dopant gives 1 free hole to the host's valence band, or 7.7×10²⁰ cm⁻³.", "undoped_gap_eV": 1.226, "gap_change_eV": -0.122, "conduction_edge": {"shift_eV": 0.055, "weight_kept_percent": 93, "on_the_dopant_percent": 0.3, "split_between": [{"shift_eV": 0.045, "weight_percent": 79}, {"shift_eV": 0.181, "weight_percent": 10}]}, "valence_edge": {"shift_eV": 0.176, "weight_kept_percent": 80, "on_the_dopant_percent": 5.2, "split_between": [{"shift_eV": -0.612, "weight_percent": 17}, {"shift_eV": 0.176, "weight_percent": 80}]}, "next_valleys": [{"band": "conduction", "at": "K", "from_the_edge_when_undoped_eV": -0.071, "change_eV": -0.087}], "free_holes": {"with_the_dopant": {"fermi_level_below_the_valence_edge_eV": 0.328, "fermi_level_below_the_conduction_edge_eV": 1.432, "optical_mass_in_electron_masses": 0.911, "unscreened_plasma_energy_eV": 1.08}, "undoped_in_a_uniform_background": {"gap_change_eV": 0.007, "fermi_level_below_the_valence_edge_eV": 0.399, "optical_mass_in_electron_masses": 0.806, "unscreened_plasma_energy_eV": 1.15}, "undoped_with_rigid_bands": {"fermi_level_below_the_valence_edge_eV": 0.4, "optical_mass_in_electron_masses": 0.804, "optical_mass_by_axis": {"across c": 0.747, "along c": 0.951}, "unscreened_plasma_energy_eV": 1.15, "states_at_the_fermi_level_per_eV_cm3": 3.2e+21}}, "band_at_the_fermi_surface": {"slope_over_the_undoped_band's": 0.88, "at_each_pair_of_k_points": [0.87, 0.89], "with_only_the_seven_nearest_put_down_to_the_array": 0.81, "with_the_array's_own_slowing": 0.68, "weight_kept_percent": 55, "on_the_dopant_percent": 10.0, "mostly_in_its_shell": "p", "on_the_replaced_atom_when_undoped_percent": 0.7}, "notes": ["The mass with the dopant is rough, and may change much with the cell, since the band keeps only 55% of its weight at the sampled k-points.", "In this method the undoped conduction band has another state 0.07 eV further into the gap than the edge that is followed, and so a narrower gap than is given."]}, "LAK, a meta-GGA made for gaps and bonding": {"k_mesh": "5×5×5, through Γ", "spin": "It was run without spin.", "outcome": "Each dopant gives 1 free hole to the host's valence band, or 7.7×10²⁰ cm⁻³.", "undoped_gap_eV": 1.08, "gap_change_eV": -0.107, "conduction_edge": {"shift_eV": 0.058, "weight_kept_percent": 94, "on_the_dopant_percent": 0.3, "split_between": [{"shift_eV": 0.042, "weight_percent": 84}, {"shift_eV": 0.192, "weight_percent": 10}]}, "valence_edge": {"shift_eV": 0.165, "weight_kept_percent": 80, "on_the_dopant_percent": 4.9, "split_between": [{"shift_eV": -0.613, "weight_percent": 16}, {"shift_eV": 0.165, "weight_percent": 80}]}, "next_valleys": [{"band": "conduction", "at": "K", "from_the_edge_when_undoped_eV": 0.04, "change_eV": -0.087}], "free_holes": {"with_the_dopant": {"fermi_level_below_the_valence_edge_eV": 0.314, "fermi_level_below_the_conduction_edge_eV": 1.287, "optical_mass_in_electron_masses": 0.959, "unscreened_plasma_energy_eV": 1.05}, "undoped_in_a_uniform_background": {"gap_change_eV": 0.004, "fermi_level_below_the_valence_edge_eV": 0.385, "optical_mass_in_electron_masses": 0.836, "unscreened_plasma_energy_eV": 1.13}, "undoped_with_rigid_bands": {"fermi_level_below_the_valence_edge_eV": 0.386, "optical_mass_in_electron_masses": 0.834, "optical_mass_by_axis": {"across c": 0.78, "along c": 0.969}, "unscreened_plasma_energy_eV": 1.13, "states_at_the_fermi_level_per_eV_cm3": 3.3e+21}}, "band_at_the_fermi_surface": {"slope_over_the_undoped_band's": 0.87, "at_each_pair_of_k_points": [0.86, 0.88], "with_only_the_seven_nearest_put_down_to_the_array": 0.8, "with_the_array's_own_slowing": 0.68, "weight_kept_percent": 56, "on_the_dopant_percent": 10.0, "mostly_in_its_shell": "p", "on_the_replaced_atom_when_undoped_percent": 0.6}, "notes": ["The mass with the dopant is rough, and may change much with the cell, since the band keeps only 56% of its weight at the sampled k-points."]}, "agreement": "The methods that give one agree on the number of free carriers. At the undoped lattice the gap narrows in r²SCAN, TASK and LAK. Against the rigid bands', the optical mass rises in r²SCAN, TASK and LAK."}, "run_times": ["PBEsol relaxation of a doped cell in VASP, 7 runs (72 atoms): 423 to 2,733 s each on 8 vCPUs (AMD EPYC, Intel Xeon).", "r²SCAN+rVV10 relaxation of a doped cell in VASP, 2 runs (72 atoms): 2,020 to 8,017 s each on 32 vCPUs (AMD EPYC, Intel Xeon).", "r²SCAN bands of the doped cell in VASP (72 atoms): 2,099 s on 32 vCPUs (AMD EPYC).", "r²SCAN+rVV10 stress of the doped cell in VASP (72 atoms): 3,836 s on 32 vCPUs (AMD EPYC).", "r²SCAN+rVV10 stress of the undoped cell in VASP (72 atoms): 3,371 s on 32 vCPUs (AMD EPYC).", "r²SCAN bands of the undoped cell in VASP (72 atoms): 1,480 s on 32 vCPUs (Intel Xeon).", "r²SCAN bands of the undoped cell with carriers in a uniform background in VASP (72 atoms): 1,804 s on 32 vCPUs (AMD EPYC).", "TASK bands of the doped cell in VASP (72 atoms): 2,109 s on 32 vCPUs (AMD EPYC).", "TASK bands of the undoped cell in VASP (72 atoms): 1,808 s on 32 vCPUs (AMD EPYC).", "TASK bands of the undoped cell with carriers in a uniform background in VASP (72 atoms): 1,423 s on 32 vCPUs (Intel Xeon).", "LAK bands of the doped cell in VASP (72 atoms): 1,691 s on 32 vCPUs (AMD EPYC).", "LAK bands of the undoped cell in VASP (72 atoms): 1,253 s on 32 vCPUs (AMD EPYC).", "LAK bands of the undoped cell with carriers in a uniform background in VASP (72 atoms): 1,134 s on 32 vCPUs (AMD EPYC).", "HSE06 bands of the doped cell in VASP (72 atoms): 10,167 s on 32 vCPUs (AMD EPYC).", "HSE06 bands of the undoped cell in VASP (72 atoms): 8,956 s on 32 vCPUs (Intel Xeon).", "HSE06 bands of the undoped cell with carriers in a uniform background in VASP (72 atoms): 10,726 s on 32 vCPUs (AMD EPYC)."]}